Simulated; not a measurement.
{"formula": "CsDyZnTe3", "space_group": "Cmcm", "property": "relaxed structure and ground state", "method": {"name": "PBEsol", "program": "our DFT code", "in_general": "The crystal is relaxed with density functional theory in our DFT code, a plane-wave PAW code, using PBEsol, a GGA functional, with spin. DFT starts from a learned potential's guess (PET-MAD or PET-OMat) where that lies near the starting structure, and from the starting structure too where the guess goes far. A few collinear magnetic orders are tried wherever a moment survives, and the relaxation keeps the starting symmetry unless such an order lowers it. All this is at 0 K, for perfectly ordered crystals, without zero-point energy, spin–orbit coupling, a Hubbard U or long-range dispersion forces.", "caveats": ["Holding 4f in the core can leave false steps in formation energy against La and Lu, which keep it in the valence. We haven't measured them in PBEsol. A frozen 4f shell overstates the lanthanides' contraction. In our r²SCAN tests against measured cells, insulators' volumes were typically 2% too large with Pr or Nd and 1 to 2% too small with Dy to Tm, against 0.5% too large with Y, La or Lu.", "Spin–orbit coupling, which is left out, may narrow this gap. In our tests on 257 tellurides, pooled over methods from PBE and r²SCAN to hybrids and G₀W₀, it took 0.2 eV off the gap in the median, and up to 0.6.", "Our PAW files hold the 4f electrons of Dy in the core, as those of a trivalent ion, so its 4f moments and levels are left out unless a method treats that shell by name."]}, "notes": ["Dy is calculated as trivalent, with its 4f electrons held in the core, so their moment and levels are left out. Its PAW file is pslibrary's, regenerated by Quantum ESPRESSO 7.5's atomic code with an added f projector that was set by agreement with VASP.", "Holding 4f in the core can leave false steps in formation energy against La and Lu, which keep it in the valence. We haven't measured them in PBEsol. A frozen 4f shell overstates the lanthanides' contraction. In our r²SCAN tests against measured cells, insulators' volumes were typically 2% too large with Pr or Nd and 1 to 2% too small with Dy to Tm, against 0.5% too large with Y, La or Lu."], "values": {"volume_Å3_per_atom": 34.88, "density_g_per_cm3": 5.9, "formation_energy_eV_per_atom": -1.079, "band_gap_eV": 1.25, "least_direct_gap_eV": 1.25, "magnetic_order_without_4f_moments": "none"}, "structure": {"cell": {"a": 4.342, "b": 16.784, "c": 11.488}, "sites": [["Cs", "4c", 0, 0.2529, 0.25], ["Dy", "4a", 0, 0, 0], ["Zn", "4c", 0, 0.5364, 0.25], ["Te", "4c", 0, 0.9387, 0.25], ["Te", "8f", 0, 0.3785, 0.558]], "relaxed_in": "PBEsol", "starting_structure": "a measured one from the Crystallography Open Database", "before_relaxation": {"space_group": "Cmcm", "cell": {"a": 4.384, "b": 16.709, "c": 11.619}, "sites": [["Cs", "4c", 0, 0.2558, 0.25], ["Dy", "4a", 0, 0, 0], ["Zn", "4c", 0, 0.5395, 0.25], ["Te", "4c", 0, 0.9411, 0.25], ["Te", "8f", 0, 0.3773, 0.5566]]}}, "measured": ["Measured at 153 K: a = 4.384 Å, b = 16.709 Å and c = 11.619 Å (Yao et al., Inorganic Chemistry, 2004; COD 4312033). The relaxed volume is 1.6% smaller. In the measured cell, the relaxed fractional coordinates put every atom within 0.06 Å of its measured place."], "notes_on_the_results": {"notes": ["Relaxed CsDyZnTe₃: space group Cmcm, 12 atoms in the primitive cell, 34.88 Å³ per atom, 5.90 g/cm³", "Neighbours: Cs has 8 Te (6 at 3.80 and 2 at 4.12 Å). Dy has 6 Te at 3.05 Å [DyTe₆ octahedron]. Zn has 4 Te (2 at 2.63 and 2 at 2.72 Å) [ZnTe₄ tetrahedron, angles 106 to 114°]. Te1 has 2 Zn at 2.72 Å (106° apart), 2 Dy at 3.05 Å and 2 Cs at 3.80 Å. Te2 has 1 Zn at 2.63 Å, 2 Dy at 3.05 Å and 3 Cs (2 at 3.80 and 1 at 4.12 Å). The shortest Dy–Zn distance is 3.65 Å.", "Formation energy: −1.079 eV per atom, from bcc Cs (space group Im-3m), hcp Dy (space group P6_3/mmc), hcp Zn (space group P6_3/mmc) and trigonal Te (space group P3_121).", "Magnetism: no moments survive from a start with parallel spins. Dy's 4f moment is left out, since its 4f electrons are held in the core.", "Band gap (PBEsol): 1.25 eV, direct, at Γ. Spin–orbit coupling, which is left out, may narrow this gap. In our tests on 257 tellurides, pooled over methods from PBE and r²SCAN to hybrids and G₀W₀, it took 0.2 eV off the gap in the median, and up to 0.6."]}, "run_times": {"this_calculation": ["Our DFT code, PBEsol single point, 2 runs (12 atoms): 34 s (120 k-points) and 48 s (24 k-points, spin-polarised) on 4 vCPUs (Intel Xeon).", "Our DFT code, PBEsol relaxation (12 atoms, 24 k-points, 10 steps): 2.7 min on 4 vCPUs (Intel Xeon).", "Our DFT code, PBEsol single point with band energies, 2 runs (12 atoms, 24 k-points): 21 s (bands at 8 k-points) and 44 s (bands at 49 k-points) on 4 vCPUs (Intel Xeon).", "Together these used 21 vCPU-minutes."]}}